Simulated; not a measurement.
{"formula": "Ba3Ga2O6", "space_group": "I4/mmm", "property": "point defect", "of": {"defect": "O vacancy", "site": ["O", "8g", 0, 0.5, 0.0873]}, "method": {"name": "DD-RSH-CAM supercell at one k-point, with the atoms held where r²SCAN left them after a search in PBEsol, and corrected for its size", "program": "VASP 6.6.1, with our DFT code for the band gap and the permittivities, and pydefect 0.10.1 for the correction", "known_error": "Seven anion vacancies' levels were 0.2 eV from measured ones on average."}, "notes": ["The remaining notes are on the crystal's structure and ground state.", "The gap in r²SCAN is typically 20 to 30% too narrow, by our tests."], "caution": "Some of these results are doubtful; see the notes after them.", "structure": {"cell": {"a": 3.962, "c": 21.65}, "sites": [["Ba", "2a", 0, 0, 0], ["Ba", "4e", 0, 0, 0.182], ["Ga", "4e", 0, 0, 0.3947], ["O", "4e", 0, 0, 0.3084], ["O", "8g", 0, 0.5, 0.0873]], "relaxed_in": "r²SCAN", "starting_structure": "a calculated one from the Open Quantum Materials Database"}, "values": {"host_band_gap_eV": 3.68, "stable_charges": [2, 1, 0], "further_charges_may_be_stable": true, "transition_levels": [{"charges": "+2/+1", "above_valence_band_eV": 3.62, "below_conduction_band_eV": 0.07, "kind": "shallow donor"}, {"charges": "+1/0", "above_valence_band_eV": 3.67, "below_conduction_band_eV": 0.02, "kind": "shallow donor"}]}, "ground_state": {"method": "r²SCAN", "program": "our DFT code", "energy_above_hull_meV_per_atom": 80, "magnetic_order": "none"}, "notes_on_the_results": {"notes": ["The perfect crystal gains by a distortion that a defect or a carrier set off in another calculation, so it is probably unstable at 0 K, and these numbers are for the undistorted form.", "Charges from +2 to 0 were calculated, in a supercell of 99 atoms whose images lie 11.9 Å apart. There, at one mean-value k-point, away from Γ, VASP relaxed seven defect structures with PBEsol, and then, with r²SCAN, the best at each charge that the defect held. A relaxation stops, often at its first step in the second functional, once it is predicted to gain under 4 meV more in the first or 8 meV in the second, and that gain is counted. One that runs out of steps may have up to 50 meV left. The size correction (after Kumagai and Oba) uses a static permittivity of 13 to 21 by axis. Of two sites it is on the one that is lowest at a charge of +2, by 1.67 eV in PBEsol. Its other charges were started only there, and on another site its levels may differ.", "VASP then ran DD-RSH-CAM on two of the defect's structures and on the perfect cell, with the atoms held. Those are the states that were stable in r²SCAN or might become so, and the hybrid hasn't tested any other charge. The valence-band top is the perfect cell's highest level, moved by r²SCAN's step from its k-point to the true top, and the gap of 3.7 eV is DD-RSH-CAM's by our DFT code. DD-RSH-CAM's share of exact exchange falls from 100% at short range to 24% at long range, which is the inverse of the crystal's electronic permittivity, and is half way between at 0.3 Å.", "As the Fermi level rises through the gap, the defect's charge goes from +2 to +1, then 0. (+2/+1) is shallow: no deeper state of its electron was found, and a hydrogen-like model with a calculated band mass of 0.39 free-electron masses binds it by roughly 0.067 eV. (+1/0) is shallow: no deeper state of its electron was found, and a hydrogen-like model with a calculated band mass of 0.39 free-electron masses binds it by roughly 0.017 eV. No negative state was found to be stable in the gap.", "Counting from the valence-band top, the study from r²SCAN's energies, in HSE06's gap of 2.4 eV, has (+2/+1) shallow, about 0.067 eV from the conduction-band bottom by a hydrogen-like model; (+1/0) shallow, about 0.017 eV from the conduction-band bottom by a hydrogen-like model.", "At a charge of +2, its 2 nearest Ga (at first 2.02 Å away) move about 0.35 Å outwards.", "In DD-RSH-CAM some of the charge is in a band at a charge of +1, so that state is left out.", "No run was made at a negative charge, since the search stops where PBEsol shows no level of the defect's own for more electrons, so such a state isn't ruled out.", "These further numbers aren't settled. A state at a charge of +1 isn't counted, since some of the charge is in a band. If it is counted, then by DD-RSH-CAM's own states, at +2 and +1, (+2/+1) lies 0.09 eV inside the conduction band. The energy of so spread an electron depends on the cell. At its one k-point, the perfect crystal's lowest empty level lies 0.27 eV above the conduction-band bottom, and the electron gains up to 0.36 eV by exchange with itself.", "A shallow level's depth isn't the hybrid's own, since the model takes its mass and permittivity from the study in r²SCAN. In our tests on nine oxides of Zn, Cd or main-group metals, DD-RSH-CAM's gap was always wider than the measured one, by 0.7 eV on average. So this gap may be too wide, and levels may lie nearer one edge or both than is given."]}, "run_times": {"this_property": ["Our DFT code, r²SCAN DFPT permittivity and Born charges with their ground state (11 atoms, 100 k-points, further k-points of its own for the field's response): 12 s on 16 vCPUs (AMD EPYC).", "Our DFT code, RPA@r²SCAN dielectric matrix at one q-point with its ground state (11 atoms, 9 k-points, 709 empty bands, 150 eV screening cutoff): 11 s on 16 vCPUs (AMD EPYC).", "Our DFT code, DD-RSH-CAM single point (11 atoms, 147 k-points): 62 s on 16 vCPUs (AMD EPYC).", "Our DFT code, DD-RSH-CAM's screened stand-in single point with band energies (11 atoms, 147 k-points, bands at 2 k-points): 80 s on 16 vCPUs (AMD EPYC).", "Our DFT code, r²SCAN single point (11 atoms, 64 k-points): 5 s on 4 vCPUs (AMD EPYC 9R45).", "Our DFT code, HSE06 single point with band energies (11 atoms, 147 k-points, bands at 2 k-points): 77 s on 16 vCPUs (AMD EPYC).", "Our DFT code, r²SCAN single point with band energies (11 atoms, 144 k-points, bands at 4 k-points): 8 s on 4 vCPUs (Intel Xeon 6975P-C).", "Our DFT code, r²SCAN DFPT Γ-point phonons, permittivity and Born charges with their ground state (11 atoms, 100 k-points, further k-points of its own for the field's response): 22 s on 16 vCPUs (AMD EPYC).", "pydefect, finite-size charge corrections, 7 runs: 2 to 4 s each on 4 vCPUs, summing to 23 s.", "Its runs, timed or not, include those on the perfect crystal, and the semilocal search for the defect's structures."]}}